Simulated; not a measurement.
{"formula": "MgMn2S4", "space_group": "Imma", "property": "orbital make-up of the electronic states", "method": {"name": "r²SCAN, with Löwdin's projections of the states", "program": "our DFT code", "known_error": "In our tests on 61 crystals, our DFT code and VASP agreed within 0.05 eV on a centre and 1 point on a share nine times in ten, but another choice of orbitals often changes a share by 10 to 60% of itself, and typically moves a centre by 0.1 eV, or by 0.3 for an early metal's d and 0.7 for a metal's p."}, "notes": ["Our DFT code projects the states on free atoms' orbitals, made orthogonal by Löwdin's method, and our own script averages over energy, so counts and shares are approximate.", "A shell's centre is the mean energy of the middle 80% of its filled states, over all its element's atoms, and its marks are the means around their 10% and 90% points. Its count includes its share of the bonds, so a formally empty shell has one too.", "Energies are from the valence-band top, and states are counted down to −12 eV, or −17 for S 3p. A shell may have gaps between its marks, so its centre is a mean and needn't be a level. Weight in a distant band can pull a mark far out, and the centre too.", "The shares of the highest filled and the lowest empty state are means over any states that are degenerate with them. Those within 0.3 eV can differ, since a flatter band nearby can outweigh that state.", "The rest of the states lies in shells that aren't named, such as most elements' outer s, or in no orbital, as between the atoms. Most metals' empty p shells aren't projected on, so their neighbours' counts and shares take in part of that weight.", "The remaining notes are on the crystal's structure and ground state.", "r²SCAN can choose the wrong magnetic order, or give one to a crystal that really has none."], "caution": "The crystal's structure or ground state is in some doubt; see the notes after the results.", "values": {"filled_shells": {"Mn 3d": {"electrons_per_atom": 5.2, "centre_eV": -3.38, "lower_mark_eV": -5.0, "upper_mark_eV": -1.4}, "S 3p": {"electrons_per_atom": 4.9, "centre_eV": -3.33, "lower_mark_eV": -5.4, "upper_mark_eV": -1.2}}, "shares_within_0.3_eV_of_the_valence_band_top_percent": {"S 3p": 60, "Mn 3d": 36, "the rest": 4}, "shares_within_0.3_eV_of_the_conduction_band_bottom_percent": {"S 3p": 58, "Mn 3d": 37, "the rest": 5}, "shares_of_the_highest_filled_state_percent": {"S 3p": 63, "Mn 3d": 35, "the rest": 2}, "shares_of_the_lowest_empty_state_percent": {"S 3p": 53, "Mn 3d": 41, "the rest": 6}}, "structure": {"cell": {"a": 7.07, "b": 7.352, "c": 10.174}, "sites": [["Mg", "4a", 0, 0, 0], ["Mn", "4b", 0, 0, 0.5], ["Mn", "4c", 0.25, 0.25, 0.25], ["S", "8h", 0, 0.0316, 0.2507], ["S", "8i", 0.2489, 0.25, 0.4839]], "relaxed_in": "r²SCAN", "starting_structure": "a calculated one from the Alexandria database"}, "ground_state": {"method": "r²SCAN", "program": "our DFT code", "energy_above_hull_meV_per_atom": 42, "magnetic_order": "antiferromagnetic"}, "notes_on_the_results": {"notes": ["The remaining notes are on the crystal's structure and ground state.", "Learned potentials relaxed some other structures of this formula and put them higher, and DFT didn't calculate them, so one may still be lower.", "In its magnetic order, a distortion shifts atoms by up to 0.05 Å, which is averaged out in the structure that is given.", "Calculated moments can open a gap as narrow as this crystal's in one that is really a metal, as r²SCAN's do in TaSe₂, though a real gap may also be wider."]}, "run_times": {"this_property": ["Our DFT code, r²SCAN single point with density of states (28 atoms, 48 k-points, 384-point k-mesh for the density of states, spin-polarised): 4.7 min on 16 vCPUs (AMD EPYC)."]}}